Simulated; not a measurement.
{"formula": "CaB6", "space_group": "Pm-3m", "property": "relaxed structure and ground state", "method": {"name": "optB86b-vdW", "program": "VASP 6.6.1", "in_general": "The crystal is relaxed with density functional theory in VASP, a plane-wave PAW code, using optB86b-vdW, a nonlocal van der Waals functional, with spin. DFT starts from a learned potential's guess (PET-MAD or PET-OMat) where that lies near the starting structure, and from the starting structure too where the guess goes far. A few collinear magnetic orders are tried wherever a moment survives, and the relaxation keeps the starting symmetry unless such an order lowers it. All this is at 0 K, for perfectly ordered crystals, without zero-point energy, spin–orbit coupling or a Hubbard U. VASP gives the energies, forces and stresses, and our own optimiser moves the atoms and the cell, with the stress corrected for the finite cutoff."}, "structure": {"cell": {"a": 4.137}, "sites": [["Ca", "1a", 0, 0, 0], ["B", "6f", 0.2008, 0.5, 0.5]], "relaxed_in": "optB86b-vdW", "starting_structure": "a measured one from the Crystallography Open Database", "before_relaxation": {"space_group": "Pm-3m", "cell": {"a": 4.15}, "sites": [["Ca", "1a", 0, 0, 0], ["B", "6f", 0.2, 0.5, 0.5]]}}, "values": {"volume_Å3_per_atom": 10.11, "density_g_per_cm3": 2.46, "formation_energy_eV_per_atom": -0.422, "band_gap_eV": 0.0, "magnetic_order": "none"}, "measured": ["Measured at an unlisted temperature: a = 4.150 Å (Zeitschrift für Physikalische Chemie, Abteilung B: Chemie der Elementarprozesse, Aufbau der Materie 19, 314, 1932; COD 1010302). Cells that old were often given in kX units, and so may be 0.2% too short. The relaxed volume is 0.9% smaller. In the measured cell, the relaxed fractional coordinates put every atom within 0.01 Å of its measured place."], "notes_on_the_results": {"notes": ["Relaxed CaB₆: space group Pm-3m, 7 atoms in the primitive cell, 10.11 Å³ per atom, 2.46 g/cm³", "Neighbours: Ca has 24 B at 3.04 Å. B has 5 B (1 at 1.66 and 4 at 1.75 Å) and 4 Ca at 3.04 Å.", "Formation energy: −0.422 eV per atom, from fcc Ca (space group Fm-3m) and α-rhombohedral B (space group R-3m).", "Magnetism: no moments survive from a start with parallel spins.", "Band gap (optB86b-vdW): none, as the valence and conduction bands overlap, by at least 0.07 eV. The density of states at the Fermi level, averaged over about 0.1 eV, is 0.03 per eV per atom."]}, "run_times": {"this_calculation": ["VASP, optB86b-vdW single point, 2 runs (7 atoms): 17 s (7×7×7 k-mesh) and 18 s (54 k-points, spin-polarised, light settings) on 16 vCPUs (AMD EPYC).", "The learned potential PET-OMat, finite-difference Hessian to precondition DFT's relaxation (7 atoms): 12 s on 4 vCPUs (Intel Xeon).", "VASP, optB86b-vdW relaxation (7 atoms, 128 k-points, 4 steps): 30 s on 16 vCPUs (Intel Xeon).", "VASP, optB86b-vdW single point with band energies (7 atoms, 7×7×7 k-mesh, bands at 324 k-points): 40 s on 16 vCPUs (Intel Xeon).", "Together these used 29 vCPU-minutes."]}}